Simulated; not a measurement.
{"formula": "Sm(HSeO3)(SeO3)·2H2O", "space_group": "P2_12_12_1", "property": "effective masses", "method": {"name": "r²SCAN+rVV10 without spin–orbit coupling or phonons, as the bare bands' conductivity masses, averaged over each edge's carriers at 300 K", "program": "Our DFT code and BoltzTraP2 26.3.1"}, "notes": ["The layers lie in the ab plane.", "A carrier's mass is the harmonic mean over directions.", "The distance to the next band is the least at one k-point, among the states within 0.1 eV of the edge.", "A density-of-states mass gives the effective density of states at 300 K, and can lie under the conductivity mass where a band isn't parabolic.", "Real 4f levels, which are left out, can lie within the gap, and then take the place of a band edge.", "Values are capped at 50 mₑ. A heavier mass is only rough, and the interpolation's noise can make it far too light.", "Coordinates of k are in the reciprocal axes of the conventional cell.", "The remaining notes are on the crystal's structure and ground state.", "Sm is calculated as trivalent, with its 4f electrons held in the core, so their moment and levels are left out. Its PAW file is pslibrary's, regenerated with an added f projector that was set by agreement with VASP.", "Sm's empty 4f level may really lie below the conduction band, and narrow the gap.", "The gap in r²SCAN+rVV10 is usually too narrow, unless a real 4f level lies inside it."], "caution": "Some of these results are doubtful; see the notes after them.", "values": {"electron_mass_mₑ": 3.6, "electron_masses_by_direction_mₑ": {"along a": 2.2, "along b": 2.8, "along c": "over 50"}, "electron_mass_within_layers_mₑ": 2.5, "electron_density_of_states_mass_mₑ": 7.1, "effective_density_of_conduction_states_at_300_K_per_cm3": 4.8e+20, "conduction_bottom_at": "zone-boundary point k = (0, 0.5, 0.5)", "distance_to_the_next_conduction_band_eV": 0.0, "hole_mass_mₑ": 9.7, "hole_masses_by_direction_mₑ": {"along a": 4.6, "along c": 19, "along b": 27}, "hole_mass_within_layers_mₑ": 7.8, "hole_density_of_states_mass_mₑ": 7.8, "effective_density_of_valence_states_at_300_K_per_cm3": 5.5e+20, "valence_top_at": "Γ", "distance_to_the_next_valence_band_eV": 0.0}, "structure": {"cell": {"a": 6.717, "b": 6.994, "c": 16.062}, "sites": [["Sm", "4a", 0.124, 0.1637, 0.2184], ["H", "4a", -0.0469, 0.7154, 0.611], ["H", "4a", -0.0114, 0.9022, 0.9507], ["H", "4a", 0.0506, 0.473, 0.087], ["H", "4a", 0.1106, 0.2857, 0.0357], ["H", "4a", 0.2159, 0.0785, 0.9137], ["Se", "4a", 0.136, 0.368, 0.4237], ["Se", "4a", 0.1562, 0.3262, 0.7254], ["O", "4a", 0.0282, 0.8417, 0.7034], ["O", "4a", 0.0773, 0.9703, 0.1052], ["O", "4a", 0.0567, 0.2824, 0.5226], ["O", "4a", 0.1285, 0.355, 0.0882], ["O", "4a", 0.0972, 0.1398, 0.9358], ["O", "4a", 0.1321, 0.1568, 0.3719], ["O", "4a", 0.1918, 0.4883, 0.254], ["O", "4a", 0.1924, 0.8434, 0.2688]], "relaxed_in": "r²SCAN+rVV10", "starting_structure": "a measured one from the Crystallography Open Database"}, "ground_state": {"method": "r²SCAN+rVV10", "program": "our DFT code", "energy_above_hull_meV_per_atom": 6, "magnetic_order_without_4f_moments": "none"}, "notes_on_the_results": {"notes": ["Electrons, whose edge lies at the zone-boundary point k = (0, 0.5, 0.5): 2.22 mₑ along a, 2.76 along b and 94 along c, with a harmonic mean of 3.64. Within the layers the mass runs from 2.22 mₑ along a to 2.76 along b, with a harmonic mean of 2.46. Their density-of-states mass, with all bands and valleys, is 7.13 mₑ. Two bands meet at the edge, to within 5 meV.", "The remaining notes are on the crystal's structure and ground state.", "The crystal's relaxation moved far from the starting structure.", "Started from a learned potential's guess instead, DFT relaxes the crystal into another form, with space group P2_12_12_1 and 11.63 Å³ per atom, which is 16 meV per atom lower, and which the energy above the hull doesn't count."], "on_the_method": {"known_error": "We have no test on bands as narrow as its electrons' and holes', whose masses depend strongly on the functional, and whose real carriers often hop as small polarons."}}, "run_times": {"this_property": ["Our DFT code, r²SCAN+rVV10 single point with band energies, 6 runs (64 atoms, 18 k-points): from 19 s (bands at 1 k-point) to 7.0 min (bands at 320 k-points) on 16 vCPUs, summing to 15 min.", "BoltzTraP2, band interpolation and Boltzmann transport (64 atoms, 13 bands, 230 irreducible k-points): 4 s on 4 vCPUs (AMD EPYC).", "Together these used 4.0 vCPU-hours."]}}